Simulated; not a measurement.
{"material": "amorphous Si₈₄Al₁₆ oxynitride with 62% N", "family": "silicate glasses and oxynitrides", "design": {"base": "Si", "second": "Al", "second_percent": 16, "third": null, "third_percent": 0, "fourth": null, "fourth_percent": 0, "nitrogen": 62}, "nominal_atomic_percent": {"Al": 6.49, "N": 36.85, "O": 22.59, "Si": 34.07}, "method": "The learned potential PET-MAD-S 1.6 cooled 6 melts of about 99 atoms (starting temperature 3600 to 4300 K) at 79 to 95 K/ps, with its pressure corrected to DFT's, to 45% of their starting temperature, and then to 300 K in a few ps. r²SCAN+rVV10 then relaxed each glass's atoms and volume at 0 K. Springs kept the hot anions from pairing. So fast a quench leaves more disorder than a real glass has, and the composition may really crystallise or unmix. VASP then calculated the cells in r²SCAN+rVV10 at one k-point, without spin. A cell counts as relaxed if no force is over 0.15 eV/Å. A learned potential proposes how the ions follow a strain or a field, and directions in which it slides are pinned. That can leave one cell's modulus a fifth too high. The moduli are Voigt's averages, an upper bound. Neighbours are counted within 1.32 times the cation's usual distance to its three nearest anions, and their means are over the cations. The mean bond length averages each kind of bond's median. The formation energy is from the elements' crystals and molecules, whose runs had their own cutoff and k-meshes, with no correction. The electrons' responses are plain r²SCAN's. The spectrum is of independent electrons on a finer mesh, with the empty bands raised by HSE06's shift. Tauc's line is fitted where α is 30,000 to 200,000 per cm, and no gap is given where it ends well below the cells' lowest transitions. The index is at 633 nm, from ε∞ in a finite field, with that spectrum's dispersion.", "check_against_measurements": {"summary": "Against measurements on dense films and bulk glasses of oxides and oxynitrides, this method's mean error, and its root-mean-square error in a change, were: density 1% low and 5% (45 cases); Young's modulus 18% low and 21% (29 cases); index 1% high and 3% (34 cases); dielectric constant κ 3% low and 37% (76 cases); Tauc gap 13% low and 23% (31 cases, and 1 with no value). Over amorphous materials of all sorts, they were 1% high and 2% for 50 bond lengths, and 1% high and 13% for 53 coordination numbers. No formation energy or thermal conductivity was compared.", "properties": {"density": {"bar": "met", "least_change_taken_as_resolved": "12%"}, "Young's modulus": {"bar": "missed, with an error in a change of 21% (23% among films), against a bar of 11% and 64% for predicting no change", "least_change_taken_as_resolved": "26%"}, "refractive index": {"bar": "missed, with an error in a change of 4.1% among films, against a bar of 3.5% and 19% for predicting no change", "least_change_taken_as_resolved": "7%"}, "dielectric constant κ": {"bar": "missed, with an error in a change of 37% (45% among films), against a bar of 15% and 90% for predicting no change", "least_change_taken_as_resolved": "57%"}, "Tauc gap": {"bar": "missed, with an error in a change of 23%, against a bar of 9% and 39% for predicting no change", "least_change_taken_as_resolved": "26%"}, "mean bond length": {"bar": "missed, with an error in a change of 2.7% among films, against a bar of 2% and 22% for predicting no change", "least_change_taken_as_resolved": "4%"}, "mean coordination number": {"bar": "missed, with an error in a change of 13% (15% among films), against a bar of 10% and 69% for predicting no change", "least_change_taken_as_resolved": "17%"}}}, "density_g_per_cm3": {"mean": 2.876, "standard_error": 0.071, "cells": 6}, "youngs_modulus_gpa": {"mean": 186.222, "standard_error": 13.239, "cells": 6}, "refractive_index": {"mean": 1.838, "standard_error": 0.028, "cells": 4}, "static_dielectric_constant": {"mean": 7.28, "standard_error": 0.375, "cells": 4}, "tauc_gap_ev": {"mean": 5.117, "standard_error": 0.137, "cells": 4}, "mean_coordination": {"mean": 4.021, "standard_error": 0.021, "cells": 6}, "mean_bond_length_angstrom": {"mean": 1.731, "standard_error": 0.003, "cells": 6}, "formation_energy_ev_per_atom": {"mean": -1.736, "standard_error": 0.011, "cells": 6}, "reuss_lower_bound_on_youngs_modulus_gpa": 178.861, "neighbours": {"Al": {"N": {"number": 2.846, "median_distance_angstrom": 1.873}, "O": {"number": 1.282, "median_distance_angstrom": 1.84}}, "N": {"Al": {"number": 0.507, "median_distance_angstrom": 1.873}, "Si": {"number": 2.58, "median_distance_angstrom": 1.733}}, "O": {"Al": {"number": 0.373, "median_distance_angstrom": 1.84}, "Si": {"number": 1.813, "median_distance_angstrom": 1.638}}, "Si": {"N": {"number": 2.797, "median_distance_angstrom": 1.733}, "O": {"number": 1.203, "median_distance_angstrom": 1.638}}}, "spectrum": {"note": "Near and below the gap it includes the defect states that so fast a quench leaves.", "photon_energy_ev": [4.1, 4.6, 5.1, 5.6, 6.1, 6.6, 7.1, 7.6, 8.1], "epsilon_2": [0.001, 0.002, 0.032, 0.156, 0.349, 0.698, 1.124, 1.613, 2.127]}, "notes_on_the_results": {"remarks": ["HSE06's highest filled and lowest empty levels at Γ, which may be a defect's, lie 4.06, 4.86, 4.72, 4.74 eV apart in the cells. It puts the six levels on each side of the gap 0.94 eV further apart, on average, than r²SCAN does.", "Tauc's line is fitted to the cells' mean r²SCAN spectrum of independent electrons, raised by that much, where α is 30,000 to 200,000 cm⁻¹. α first reaches 10,000 cm⁻¹ at 5.40 eV and 100,000 cm⁻¹ at 6.60 eV.", "The cells' own indices are 1.841, 1.909, 1.773, 1.824, and those cells' mean density is 2.831 g/cm³."]}, "run_times": ["melt and quench on the learned potential PET-MAD-S 1.6 (with VASP's single points, to correct its pressure), 6 runs (96 to 101 atoms): 4,574 to 8,436 s each on 4 vCPUs (AMD EPYC).", "r²SCAN+rVV10 relaxation in VASP, 6 runs (96 to 101 atoms): 129 to 412 s each on 16 vCPUs (AMD EPYC).", "r²SCAN response to a field in VASP, 4 runs (96 to 101 atoms): 693 to 919 s each on 16 vCPUs (AMD EPYC, Intel Xeon).", "r²SCAN+rVV10 force constants in VASP, 4 runs (96 to 101 atoms): 460 to 746 s each on 16 vCPUs (AMD EPYC).", "r²SCAN+rVV10 elastic constants in VASP, 6 runs (96 to 101 atoms): 536 to 1,148 s each on 16 vCPUs (AMD EPYC, Intel Xeon).", "HSE06 levels in VASP, 4 runs (96 to 101 atoms): 107 to 269 s each on 16 vCPUs (AMD EPYC).", "r²SCAN optical spectrum in VASP, 4 runs (96 to 101 atoms): 313 to 929 s each on 16 vCPUs (AMD EPYC, Intel Xeon)."]}